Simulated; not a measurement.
{"formula": "Zr3TiZn2", "space_group": "P4/mmm", "property": "Bader charges", "method": {"name": "r²SCAN, with Bader's analysis of the density", "program": "our DFT code", "known_error": "In our tests on over 100 crystals, our DFT code's and VASP's mean charges of an element differed by 0.01 e in the median, and by about 0.3 e at most, in perchlorates, where our DFT code's match a calculation with all the electrons."}, "notes": ["Sites are numbered by element in the order of the structure's list, and are given only where an element's atoms differ by 0.05 e or more.", "A Bader charge is not an oxidation state: in a salt it's usually smaller, and in an alloy it also counts how the atoms share the space.", "Our own script averages the atoms' charges, and gives any maximum of the density on a bond between two like atoms of a non-metal or metalloid to those atoms.", "Electrons between the atoms, as in an electride, count as an atom's unless the density has a maximum there.", "The remaining notes are on the crystal's structure and ground state.", "r²SCAN can give a metal moments that are too large, or that the real one lacks, and can choose the wrong order."], "values": {"mean_charges_e": {"Zr": 0.7, "Ti": 0.18, "Zn": -1.14}, "charges_of_unlike_sites_e": {"Zr1": 1.08, "Zr2": 0.52}, "mean_basin_volumes_Å3": {"Zr": 19.1, "Ti": 16.9, "Zn": 20.6}}, "structure": {"cell": {"a": 3.352, "c": 10.267}, "sites": [["Zr", "1a", 0, 0, 0], ["Zr", "2g", 0, 0, 0.3256], ["Ti", "1d", 0.5, 0.5, 0.5], ["Zn", "2h", 0.5, 0.5, 0.1639]], "relaxed_in": "r²SCAN", "starting_structure": "a calculated one from the Alexandria database"}, "ground_state": {"method": "r²SCAN", "program": "our DFT code", "energy_above_hull_meV_per_atom": 18, "magnetic_order": "antiferromagnetic"}, "run_times": {"this_property": ["Our DFT code, r²SCAN single point with Bader charges (12 atoms, 384 k-points, spin-polarised): 19 s on 16 vCPUs (AMD EPYC)."]}}